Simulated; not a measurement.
{"formula": "Sc4SiC2Bi", "space_group": "P-6m2", "property": "relaxed structure and formation energy", "method": {"name": "r²SCAN", "program": "dft", "known_error": "On alloys and other crystals with few anions or none in our tests, it missed measured formation enthalpies by 0.05 eV per atom and volumes by 1.5% on average. Its competing phases and elements may have used any of our builds. Put on one zero, their energies agreed within 0.13 meV per atom in nine of ten, but about one magnetic run in fifty ended in another state."}, "notes": ["A learned potential took the relaxation's first steps, and DFT finished it. No distortion of lower symmetry was looked for, except any that an order of spins or orbitals brings, so the crystal may be unstable against one.", "The values with spin–orbit coupling rest on a further run, with no atom moved. All the others leave it out.", "The hull is built from a list of measured and predicted phases of these elements, in the same method. Most of those were relaxed by a learned potential and then loosely by DFT, which in a few left the potential's cell as it was.", "In our tests the cohesive energies of 22 transition metals missed by 0.4 eV per atom on average, and a compound carries its elements' errors in proportion.", "Without spin–orbit coupling, which lowers free atoms of Tl, Pb, Bi and Po, the cohesive energy is too high.", "The states at the Fermi level are averaged over about 0.1 eV.", "A label such as Sc1 counts that element's sites, in the structure's order.", "Our list of phases has no other structure of this formula, so none was compared."], "structure": {"cell": {"a": 3.39, "c": 14.165}, "sites": [["Sc", "2g", 0, 0, 0.32], ["Sc", "2h", "1/3", "2/3", 0.1491], ["Si", "1a", 0, 0, 0], ["C", "2i", "2/3", "1/3", 0.2408], ["Bi", "1d", "1/3", "2/3", 0.5]], "relaxed_in": "r²SCAN", "before_relaxation": {"source": "a calculated one from the Open Quantum Materials Database", "space_group": "P-6m2", "cell": {"a": 3.384, "c": 14.257}, "sites": [["Sc", "2g", 0, 0, 0.3201], ["Sc", "2h", "1/3", "2/3", 0.1501], ["Si", "1a", 0, 0, 0], ["C", "2i", "2/3", "1/3", 0.2408], ["Bi", "1d", "1/3", "2/3", 0.5]]}}, "values": {"formation_energy_eV_per_atom": -0.711, "energy_above_hull_meV_per_atom": 47, "cohesive_energy_eV_per_atom": 5.5, "band_gap_eV": 0.0, "states_at_fermi_level_per_eV_per_atom": 0.3, "unenhanced_sommerfeld_coefficient_mJ_per_K2_per_mol_of_atoms": 0.72, "density_g_per_cm3": 5.19, "volume_Å3_per_atom": 17.63, "magnetic_order": "none", "formation_energy_with_spin_orbit_eV_per_atom": -0.702, "band_gap_with_spin_orbit_eV": 0.0, "states_at_fermi_level_with_spin_orbit_per_eV_per_atom": 0.31, "dimensions_of_bonding": 3, "is_polar": false, "nearest_neighbours_Å": {"Sc–C": 2.26, "Sc–Si": 2.88, "Sc–Bi": 3.21}, "neighbours": {"Sc1": "3 C at 2.26 Å, 9 Sc (3 at 3.11 and 6 at 3.39 Å) and 3 Bi at 3.21 Å", "Sc2": "3 C at 2.35 Å, 3 Si at 2.88 Å and 9 Sc (3 at 3.11 and 6 at 3.39 Å)", "Si": "6 Sc at 2.88 Å [distorted trigonal prism]", "C": "6 Sc (3 at 2.26 and 3 at 2.35 Å) [CSc₆ octahedron, angles 85 to 97°]", "Bi": "6 Sc at 3.21 Å and 6 Bi at 3.39 Å [anticuboctahedron]"}, "shortest_distances_of_other_pairs_Å": {"Si–Si": 3.39}, "lowest_mixture_of_other_formulas": [{"formula": "Sc2CBi", "space_group": "P6_3/mmc", "share_of_atoms": 0.5, "formation_energy_eV_per_atom": -0.779, "structure_is_from": "OQMD"}, {"formula": "ScSi", "space_group": "Cmcm", "share_of_atoms": 0.2, "formation_energy_eV_per_atom": -0.87, "structure_is_from": "the Materials Project"}, {"formula": "Sc3C4", "space_group": "P4/mnc", "share_of_atoms": 0.175, "formation_energy_eV_per_atom": -0.554, "structure_is_from": "the Materials Project"}, {"formula": "Sc3SiC", "space_group": "Pm-3m", "share_of_atoms": 0.125, "formation_energy_eV_per_atom": -0.78, "structure_is_by_analogy": true}], "energy_above_that_mixture_meV_per_atom": 47}, "notes_on_the_results": {"notes": ["Through its 3 C, each Sc shares edges with 3 Sc, and corners with 9 Sc (Sc–C–Sc 92 to 176°). That count leaves out Si and Bi.", "The formation energy is relative to hcp Sc (ferromagnetic in r²SCAN, unlike the real metal; the moments lower that metal by about 40 meV per Sc atom), diamond Si, graphite and rhombohedral Bi.", "No lower state came from starting with parallel or opposed spins."]}, "run_times": {"relaxation_and_ground_state": ["The learned potential PET-MAD, first guess at the structure, which DFT may not use (8 atoms): 14 s on 4 vCPUs (Intel Xeon).", "r²SCAN single point, 9 runs (8 atoms): from 9 s (324 k-points, light settings) to 20 s (900 k-points) on 4 vCPUs (AMD EPYC), summing to 2.0 min.", "r²SCAN single point, 3 runs (16 atoms, spin-polarised, light settings): from 12 s (242 k-points) to 23 s (288 k-points) on 16 vCPUs (AMD EPYC), summing to 50 s.", "r²SCAN relaxation (8 atoms, 363 k-points, 5 steps): 19 s on 4 vCPUs (AMD EPYC).", "r²SCAN relaxation (8 atoms, 900 k-points, 5 steps): 14 s on 16 vCPUs (AMD EPYC).", "r²SCAN single point with band energies (8 atoms, 432 k-points, bands at 144 k-points): 23 s on 4 vCPUs (AMD EPYC).", "r²SCAN single point with density of states (8 atoms, 162 k-points, 1,296-point k-mesh for the density of states): 20 s on 4 vCPUs (AMD EPYC).", "r²SCAN+SOC single point with density of states (8 atoms, 162 k-points, 1,296-point k-mesh for the density of states): 18 s on 16 vCPUs (AMD EPYC).", "Together these used 35 vCPU-minutes."]}}